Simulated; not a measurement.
{"formula": "EuF2", "space_group": "Fm-3m", "property": "the thermal expansion, the Grüneisen parameter, and the volume and bulk modulus when warm", "method": {"name": "quasi-harmonic phonons, starting from the crystal as relaxed in r²SCAN", "program": "The DFT code; the learned potential PET-OMat", "settings": {"functional": "PBEsol", "axes": false}, "run_in": "PBEsol", "by_quantity": ["bulk modulus: PBEsol, Reuss's bound at 300 K, on the crystal relaxed again in that", "Grüneisen parameter, linear thermal expansion: PBEsol, quasi-harmonic to first order, at 300 K, on the crystal relaxed again in that", "heat capacity: PBEsol, quasi-harmonic to first order, at constant pressure, with the electrons' part, if any, at 300 K, on the crystal relaxed again in that"], "in_general": "Phonons at a few wavevectors are calculated with the crystal pulled and pushed, after relaxing it in the chosen functional. Grüneisen's relation gives the expansion, at the volume of 0 K. Further anharmonicity and magnetic disorder are left out. For 50 simple crystals at 300 K, PBEsol and r²SCAN were typically 5–10% off measurement, and one time in ten a quarter off (Adachi, 2009; Corruccini and Gniewek, 1961; others). The DFT code gives the forces and stresses. Our own scripts take the compliance and the phonons by finite differences, and sum over the modes. Learned potentials, on structures that they relaxed, usually guide the choice of wavevectors and swelling.", "caveats": ["Learned potentials only chose its wavevectors and screened its stability.", "Here the full approximation takes each frequency as a straight line in the strain. In our test on seven cubic crystals, a fifth to a third of its rise over the first-order value came from that simplification.", "The ground state's runs didn't search the filling of the open d or f shell, so a state of lower energy, perhaps with a gap, may have been missed.", "This first-order formula was chosen here over the full quasi-harmonic one because it matched measured expansions better, and this crystal may have been among those compared."]}, "values": {"mean_linear_thermal_expansion_at_300_K_by_PBEsol_in_10⁻⁶/K": 18.8, "mean_linear_thermal_expansion_from_300_to_1000_K_by_PBEsol_in_10⁻⁶/K": null, "mean_Grüneisen_parameter_at_300_K_by_PBEsol": 1.7, "thermal_pressure_coefficient_at_300_K_by_PBEsol_in_MPa/K": 4.1, "Reuss_bulk_modulus_at_300_K_by_PBEsol_in_GPa": "69.7 (and 75.4 at 0 K without vibrations)", "heat_capacity_at_constant_pressure_at_300_K_by_PBEsol_in_J/(K·mol_of_atoms)": 24.0, "volume_at_300_K_with_vibrations_by_PBEsol_in_Å³_per_atom": "16.25 (and 15.93 without them)", "mean_linear_thermal_expansion_at_300_K_in_the_full_quasi-harmonic_approximation_by_PBEsol_in_10⁻⁶/K": 20.9, "share_of_the_positive_part_of_the_expansion_at_300_K_that_modes_with_a_negative_Grüneisen_parameter_cancel_by_PBEsol_in_%": 0}, "structure": {"cell": {"a": 5.807}, "sites": [["Eu", "4a", 0, 0, 0], ["F", "8c", 0.25, 0.25, 0.25]], "relaxed_in": "r²SCAN", "starting_structure": "a measured one from the Crystallography Open Database"}, "notes_on_the_results": {"notes": ["Thermal expansion, quasi-harmonic to first order, in the DFT code with PBEsol, after relaxing the crystal again in that method, to 15.93 Å³ per atom. Its largest moment there is 6.71 μB, where r²SCAN gave 6.78. The phonons are frozen waves at 2 special wavevectors, in supercells of up to 12 atoms, with the crystal pulled and pushed by up to 0.8%. The wavevectors were chosen by the learned potential PET-OMat, which gives 21.5 × 10⁻⁶/K for the mean coefficient, on a structure that the potential relaxed and DFT didn't. In our tests such a set typically missed a denser one's mean coefficient by 1%, and one time in ten by 4%.", "At 300 K the mean linear coefficient is 18.8 × 10⁻⁶/K. The mean coefficient is 10.9 at 100 K, 17.0 at 200 K, 19.4 at 400 K, 19.8 at 500 K and 20.1 at 700 K. By 1000 K its mean length has changed by over 1.7%, beyond which this first-order theory isn't trusted. At face value, and if the crystal stays solid, it gives 20.4 at 1000 K, 20.6 at 1300 K and an average of 19.9 from 300 to 1000 K, which isn't counted as a result. The modes and the stiffness are kept as at 0 K, so a real crystal's coefficient usually rises further when hot.", "At 300 K the coefficient is the mean Grüneisen parameter, 1.70, times the heat capacity, 2.41 J/(K cm³), over three times the bulk modulus, 73.0 GPa by Reuss's bound, all at the volume that zero-point motion gives at 0 K. The first two multiply to the thermal pressure coefficient, by which the pressure rises at fixed volume: 4.10 MPa/K. The full quasi-harmonic approximation, which lets the crystal soften as it swells, gives 20.9 × 10⁻⁶/K, which is no surer. Here the full approximation takes each frequency as a straight line in the strain. In our test on seven cubic crystals, a fifth to a third of its rise over the first-order value came from that simplification.", "The lowest third of the modes, at 89 cm⁻¹ on average and with 94% of their kinetic energy on Eu, have a Grüneisen parameter of 0.88, and add 3.4 × 10⁻⁶/K to the mean coefficient. For the middle third (190 cm⁻¹, 95% on F) those are 2.61 and 9.5, and for the highest (262 cm⁻¹, 99% on F) 1.66 and 5.7. In our test, a finer set of wavevectors typically moved such a parameter by under 0.1, but by up to 0.4, and a frequency by up to 6%. The electrons add 0.1 × 10⁻⁶/K to the mean coefficient. No mode at these wavevectors has a negative Grüneisen parameter.", "Zero-point motion changes the static crystal's volume by +0.85%, and warming to 300 K by a further +1.11%, which makes 16.25 Å³ per atom. That takes the bulk modulus from the static crystal's 75.4 GPa to 69.7. The heat capacity at 300 K is 23.4 J/(K·mol of atoms) at constant volume, and 24.0 at constant pressure. Of each, 0.1 is the electrons'.", "The calculated modes' frequencies follow, in cm⁻¹ at the volume of 0 K, with each one's Grüneisen parameter under an even pressure in brackets. At q = (1/4, 1/4, 1/4), which stands for 25.0% of the zone: 2 × 47 (0.17), 93 (1.56), 2 × 187 (2.81), 218 (1.72), 256 (1.82), 2 × 262 (1.78). At q = (3/4, 1/4, 1/4), which stands for 75.0% of the zone: 73 (0.81), 90 (0.75), 129 (1.33), 172 (2.65), 192 (2.68), 197 (2.64), 250 (1.59), 250 (1.83), 286 (1.42). Here q is in the reciprocal axes of the conventional cell.", "In DFT the crystal is stable at the wavevectors that were calculated, near the volume that zero-point motion gives it, and hasn't been tested elsewhere. The electrons are smeared by 0.25 eV, which can hide an instability that comes from states near the Fermi level. The crystal is stable throughout the zone in the learned potential PET-OMat, on a structure that the potential relaxed and DFT didn't. Left out are defects, melting and other changes of phase, and any anharmonicity beyond the modes' shift with strain. The spins keep their order at 0 K, so what its loss does to the volume, which makes Invar and other magnets shrink, is left out too. Eu keeps one valence at every temperature here, though in some real metals that changes, and the volume with it."], "on_the_method": {"caveats": ["The wavevectors were chosen by the learned potential PET-OMat, which gives 21.5 × 10⁻⁶/K for the mean coefficient, on a structure that the potential relaxed and DFT didn't. In our tests such a set typically missed a denser one's mean coefficient by 1%, and one time in ten by 4%.", "For the middle third (190 cm⁻¹, 95% on F) those are 2.61 and 9.5, and for the highest (262 cm⁻¹, 99% on F) 1.66 and 5.7. In our test, a finer set of wavevectors typically moved such a parameter by under 0.1, but by up to 0.4, and a frequency by up to 6%."]}}, "run_times": {"this_calculation": ["PBEsol single point, 7 runs (3 atoms, spin-polarised): from 2 s (6×6×6 k-mesh) to 8 s (14×14×14 k-mesh) on 4 vCPUs (Intel Xeon), summing to 39 s.", "PBEsol single point, 10 runs (12 atoms, spin-polarised): from 30 s (128 k-points) to 2.3 min (160 k-points) on 16 vCPUs (Intel Xeon), summing to 13 min.", "PBEsol relaxation, 2 runs (3 atoms, spin-polarised): 9 s (9×9×9 k-mesh, 6 steps) and 13 s (16×16×16 k-mesh, 3 steps) on 4 vCPUs (Intel Xeon).", "The learned potential PET-OMat, relaxation, and quasi-harmonic phonons in supercells (3-atom unit cell): 24 s on 4 vCPUs (AMD EPYC).", "Together these used 3.5 vCPU-hours."]}}